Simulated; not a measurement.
{"step": "Ta(CH3)(NH2)Cl2* → Ta(NH2)Cl2* + CH3*", "face": "ε-TaN(10-11)", "about": "Part of a network of reactions for the thermal atomic layer deposition of TaN on itself. The slab was cut from the crystal at rev-vdW-DF2's lattice (a = 5.210, c = 2.913 Å), and is 9.2 Å thick, with its lowest 58% of atoms held and N outermost. In rev-vdW-DF2 it had the lowest surface energy of 12 endings with the film's own formula, of 4 low-index faces that aren't polar, each in its smallest cell. In rev-vdW-DF2's tests of this slab with Cl, CO and an adatom, a finer k-mesh than the energies' moved an energy of adsorption by up to 0.02 eV (0.7%), a wider cell (where the site was the same) by 0.006 eV (0.3%), and more held layers by 0.03 eV (1.1%), where the percentages are of those energies' mean size. Vibrations are taken on a rigid slab, so by the reduced mass the stretch of a bond to one of its N, other than H's, can be a quarter or more too low. The film is taken to be this form of the crystal, though it may grow in another, or be amorphous.", "method": "Plane-wave PAW DFT in our DFT code. rev-vdW-DF2 made the structures and vibrations, from starts that learned potentials proposed, and r²SCAN+rVV10, optB88-vdW and RPBE are single points on those structures. optB88-vdW is close kin to rev-vdW-DF2, so their agreement shows little, and RPBE has no dispersion, so it binds large fragments too weakly. A star marks what is adsorbed. Each fragment is alone in its cell on a clean face, where a film that grows is crowded and rough. Energies are electronic, with no zero-point energy unless they say so. The slab is Ta48N48, with its lowest 56 atoms held, in a cell of 1.12 nm² by 25 Å, with a dipole correction. Its k-mesh is 2×2 shifted for structures and 3×3 shifted for energies, which are extrapolated from a Gaussian smearing of 0.2 eV. Each energy had a search for lower electronic states. rev-vdW-DF2's also tested for a magnet, and the other methods have spin only where it found one. Wavenumbers are with the slab held still, so by the reduced mass the stretch of a bond to one of its atoms is too low, by up to about half where that atom is much the lighter. Reactants and products are each at their lowest found, and apart, from runs that aren't among those timed here. Atoms count as bonded within 1.22 times the sum of their covalent radii plus 0.1 Å, and hollows of different stacking aren't told apart.", "search": "The learned potential PET-MAD began 18 scans and 40 guesses with the bonds half made, and refined the lowest, which it also tried at 24 other places. Another learned potential climbed from 32 copies of the lowest tops. DFT tried 3 of the lowest paths, and a lower one may exist. Moves between sites and conformers are taken to be faster than the step. One calculator jumped between all these structures, which is the likely cause of any warning on its trajectory's energy.", "known_errors": ["Against 15 barriers of small molecules on Ru, Rh, Ir and NiAl, derived from measurements (three are those of functionals that match molecular beams, one of them RPBE), the mean absolute error was 0.41 eV (46% of the mean size) in rev-vdW-DF2, 0.50 (55%) in r²SCAN+rVV10, 0.35 (39%) in optB88-vdW and 0.16 (18%) in RPBE. On average rev-vdW-DF2 put the 7 from the gas 0.56 eV (77%) too low, the 5 splittings on the surface 0.29 eV (31%) too low and the 3 recombinations 0.28 eV (22%) too high. In rev-vdW-DF2, 29 differences between them of over 0.2 eV (0.87 on average) were 58% off, and 86% had the right sign. So rev-vdW-DF2 missed our pass mark (0.2 eV and 25%, with differences under 50% off and 85% right in sign). RPBE met it. Trends between faces are barely tested. No measured case had a halogen, a precursor or a large ligand, or was on Mo or a silicide.", "In all 26 whole reactions that were checked against tabulated enthalpies (of metal halides, carbonyls and RuO₄), all four methods put the way from the gaseous precursor to the film too far uphill, by a mean 1.6 to 1.9 eV a molecule (47% to 57% of the mean size). Their spread doesn't show this error, and how it's shared among the steps is unknown.", "A random 162 steps were searched again on PET-MAD alone, about three times as hard and from another seed. In rev-vdW-DF2 its top was over 0.1 eV lower (about 14% of a typical barrier) in 24, and that much higher in 11. Only 10 of the lower ones were converged saddles that lead to the products, and those were at most 0.5 eV lower.", "As a test of the program alone, VASP made r²SCAN+rVV10 single points on the same structures for 1099 steps of smaller fragments without spin. Its barriers differed from our DFT code's by a mean 0.004 eV (0.6% of their mean size), and by at most 0.03."], "outcome": "The top is a saddle that was converged on DFT's forces, with a negative curvature along its mode. DFT relaxations from its two sides gave the structures before and after it. Those could stop at 0.05 eV/Å, so either may be a shelf and no true minimum.", "top_above_the_reactants_eV": {"rev-vdW-DF2": 0.58, "r²SCAN+rVV10": 0.64, "optB88-vdW": 0.56, "RPBE": 0.58, "range": "0.08 eV, 14% of their mean size (0.08 eV without RPBE)"}, "reaction_energy_eV": {"rev-vdW-DF2": -0.39, "r²SCAN+rVV10": -0.43, "optB88-vdW": -0.45, "RPBE": -0.69, "range": "0.30 eV, 61% of their mean size (0.06 eV without RPBE)", "signs": "agree"}, "rates": {"about": "By transition-state theory, at kT/h over the highest in free energy of the top and the two sides, with no tunnelling, diffusion or count of equivalent paths. Where two fragments meet, a constant is per site, and is to be multiplied by both coverages. The adsorbate's atoms vibrate harmonically on a rigid slab, with imaginary modes and those under 50 cm⁻¹ raised to that, which understates the entropy of what is loosely bound.", "°C": [200, 300, 400], "forward": {"rev-vdW-DF2_zero_point_change_to_the_top_eV": -0.03, "rev-vdW-DF2_prefactor_over_the_top_at_300_°C_per_s": "8.0e+12", "log10_rate_constant_per_s": {"rev-vdW-DF2": [6.9, 8.0, 8.8], "r²SCAN+rVV10": [6.3, 7.5, 8.4], "optB88-vdW": [7.2, 8.2, 9.0], "RPBE": [7.0, 8.0, 8.8], "range": [0.9, 0.7, 0.6], "range_without_RPBE": [0.9, 0.7, 0.6]}}, "backward": {"rev-vdW-DF2_zero_point_change_to_the_top_eV": -0.02, "rev-vdW-DF2_prefactor_over_the_top_at_300_°C_per_s": "1.2e+12", "log10_rate_constant_per_s": {"rev-vdW-DF2": [2.0, 3.7, 5.0], "r²SCAN+rVV10": [0.9, 2.8, 4.2], "optB88-vdW": [1.5, 3.4, 4.7], "RPBE": [-1.2, 1.1, 2.7], "range": [3.2, 2.6, 2.3], "range_without_RPBE": [1.1, 0.9, 0.8]}}}, "in_rev-vdW-DF2": {"apart": {"Ta(CH3)(NH2)Cl2*": "Ta to 2 N and 4 Ta; C to 1 Ta; H to 1 Ta; Cl to 1 Ta; N to 2 Ta", "Ta(NH2)Cl2*": "Ta to 2 N and 4 Ta; Cl to 1 Ta; N to 1 Ta", "CH3*": "C to 1 Ta"}, "along_the_path": {"before": {"eV_against_the_top_on_the_structures_mesh": -0.43, "parting_Ta1–C2_Å": 2.24, "bonded": "Ta to 2 N and 3 Ta; C to 1 Ta; H to 1 Ta; Cl to 2 Ta; N to 1 Ta"}, "top": {"eV_against_the_top_on_the_structures_mesh": 0.0, "parting_Ta1–C2_Å": 3.04, "bonded": "Ta to 2 N and 3 Ta; C to 1 Ta; Cl to 2 Ta; N to 1 Ta"}, "after": {"eV_against_the_top_on_the_structures_mesh": -0.1, "parting_Ta1–C2_Å": 3.55, "bonded": "Ta to 2 N and 3 Ta; C to 2 Ta; H to 1 Ta; Cl to 2 Ta; N to 1 Ta"}}, "at_the_top": {"bonds_to_the_slab_Å": {"Ta1–N(s)": [1.98, 2.13], "Ta1–Ta(s)": [2.92, 2.94, 3.02], "C2–Ta(s)": [2.31], "Cl7–Ta(s)": [2.54, 2.67], "N8–Ta(s)": [2.15]}, "own_bonds_Å": {"Ta1–Cl6": 2.36, "Ta1–Cl7": 2.69, "Ta1–N8": 2.16}, "bader_charge_e": -0.41, "bader_charges_e": {"Ta1": 1.88, "C2": -0.39, "Cl6": -0.61, "Cl7": -0.66, "N8": -1.29}, "work_function_eV": {"clean": 4.28, "with_it": 4.54}, "d_band_centre_of_the_bonded_atoms_when_clean_eV": 0.9, "largest_move_of_a_slab_atom_Å": 0.24, "wavenumbers_cm-1": "113i 65 84 104 122 129 159 181 182 196 202 242 333 385 432 496 541 594 621 650 732 1188 1324 1385 1484 2632 2939 2994 3336 3424", "structure_Å": "Ta1 0.00 0.00 1.14; C2 0.92 -2.88 1.45; H3 1.74 -3.66 1.44; H4 1.25 -2.22 2.26; H5 0.02 -3.41 1.81; Cl6 -0.50 -0.29 3.44; Cl7 -2.29 1.41 1.17; N8 2.07 0.34 1.64; H9 2.28 1.20 2.16; H10 2.53 -0.43 2.13; Ta(s) -1.66 0.44 -1.24; Ta(s) 0.43 -2.22 -0.71; N(s) 0.37 1.09 -0.65; Ta(s) 2.53 0.38 -0.46; N(s) -1.23 -1.20 0.16; Ta(s) -2.92 3.18 -0.54"}}, "run_times": ["a search for a fragment's poses with the learned potential PET-MAD (106 atoms): 1,397 s on 16 vCPUs (Intel Xeon).", "a search for a step's saddles with the learned potential PET-MAD (106 atoms): 1,795 s on 16 vCPUs (Intel Xeon).", "rev-vdW-DF2 search for a saddle and its ends in our DFT code, with the learned potential PET-MAD choosing the steps, 2 runs (106 atoms): 879 to 1,750 s each on 16 vCPUs (AMD EPYC, Intel Xeon).", "rev-vdW-DF2 relaxation of a slab in our DFT code (96 atoms): 72 s on 16 vCPUs (AMD EPYC).", "rev-vdW-DF2 single point on a slab in our DFT code, with a search for lower electronic states, 3 runs (96 to 106 atoms): 51 to 1,028 s each on 16 vCPUs (AMD EPYC, Intel Xeon).", "r²SCAN+rVV10 single point on a slab in our DFT code, with a search for lower electronic states, 2 runs (96 to 106 atoms): 514 to 552 s each on 16 vCPUs (AMD EPYC, Intel Xeon).", "optB88-vdW single point on a slab in our DFT code, with a search for lower electronic states, 2 runs (96 to 106 atoms): 78 to 191 s each on 16 vCPUs (AMD EPYC, Intel Xeon).", "RPBE single point on a slab in our DFT code, with a search for lower electronic states, 2 runs (96 to 106 atoms): 119 to 153 s each on 16 vCPUs (AMD EPYC, Intel Xeon).", "searches for saddles and their ends with a learned potential, and not DFT (106 atoms): 45 s on one shared H100.", "rev-vdW-DF2 force constants of an adsorbate by finite differences in our DFT code, 2 runs (106 atoms): 1,292 to 2,065 s each on 16 vCPUs (AMD EPYC, Intel Xeon)."]}